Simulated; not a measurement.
{"formula": "TlCrMoF6", "space_group": "C2/c", "property": "electric field gradients and quadrupole couplings", "method": {"name": "r²SCAN+U (U = 1 eV on Cr and 2.7 eV on Mo)", "program": "dft", "known_error": "In our tests on 74 crystals, none a known magnet or with a U, 83 quadrupole couplings lay typically 10% from the measured ones, but small ones can be far off, and in four salts with nearly degenerate d orbitals Fe's Mössbauer splittings were mostly 1.6 to 3 times too large."}, "notes": ["The gradients are for atoms at rest. Vzz is the tensor's principal value of largest size. A coupling is the size of eQVzz/h, for the isotope's tabulated quadrupole moment Q (Stone, IAEA, INDC(NDS)-0833, 2021). A site's number counts its element's sites in the structure's order.", "Spin–orbit coupling is left out, which can move the gradients at and beside Tl. In our tests it moved some heavy elements' by next to nothing, and Bi's in Bi₂Se₃ by over half.", "We haven't compared a gradient at Tl with measurement, so the known error doesn't cover it.", "The gradients are those of the magnetic state, whose order, uneven filling of the orbitals or slight distortion can give a site a gradient or an asymmetry that the structure's symmetry forbids. Where it makes a site's atoms differ, the largest is given. An NQR line leaves out the hyperfine field of that order, which would split it.", "The remaining notes are on the crystal's structure and ground state.", "The gap in r²SCAN+U may be too narrow, but a U on Mo or W can also open a gap in a crystal that is really a metal.", "r²SCAN+U can choose the wrong magnetic order, or give one to a crystal that really has none.", "With a U, an order of the d orbitals can distort a crystal far more than it really does."], "caution": "Some of these results are doubtful; see the notes after them.", "values": {"sites": {"Tl": {"Vzz_1e21_V_per_m2": -8.54, "asymmetry": 0.17}, "Cr": {"Vzz_1e21_V_per_m2": -7.23, "asymmetry": 0.24, "Vzz_axis": "at 82° to its shortest bond (to F)", "isotope": "53Cr", "quadrupole_coupling_size_MHz": 26.2, "highest_NQR_line_MHz": 13.2}, "Mo": {"Vzz_1e21_V_per_m2": 3.91, "asymmetry": 0.37, "isotope": "95Mo", "quadrupole_coupling_size_MHz": 2.08, "highest_NQR_line_MHz": 0.608}, "F1": {"Vzz_1e21_V_per_m2": -6.51, "asymmetry": 0.69}, "F2": {"Vzz_1e21_V_per_m2": 7.28, "asymmetry": 0.53}, "F3": {"Vzz_1e21_V_per_m2": -7.02, "asymmetry": 0.98}}}, "structure": {"cell": {"a": 5.827, "b": 9.451, "c": 11.821, "beta": 91.63}, "sites": [["Tl", "4a", 0, 0, 0], ["Cr", "4e", 0, 0.3235, 0.25], ["Mo", "4e", 0, 0.6583, 0.25], ["F", "8f", 0.1319, 0.4845, 0.3425], ["F", "8f", 0.1566, 0.1945, 0.8506], ["F", "8f", 0.1879, 0.1741, 0.332]], "relaxed_in": "r²SCAN+U (U = 1 eV on Cr and 2.7 eV on Mo)", "starting_structure": "a calculated one from the Alexandria database"}, "ground_state": {"method": "r²SCAN+U", "program": "dft", "energy_above_hull_meV_per_atom": 104, "magnetic_order": "antiferromagnetic"}, "notes_on_the_results": {"notes": ["By Löwdin's projections, Cr's d orbitals hold 4.40 electrons, and dxy + dx²−y² − (dxz + dyz)/2 − dz² is −0.72, with z along the axis of Vzz. These counts move charge from anions to cations, so they compare only between sites with like neighbours, and to about 0.03 electron. A positive imbalance makes Vzz more positive, but uneven p orbitals, which aren't counted, often outweigh it.", "Where the asymmetry is near 1, Vzz's sign and axis say little.", "The remaining notes are on the crystal's structure and ground state.", "The crystal's relaxation began in space group P-31c with 18 atoms in the primitive cell, and didn't keep that symmetry.", "The lowest calculated mixture of competing phases rests on the fitted energy of Mo, with which that metal's compounds are usually off by 0.1 eV for each of its atoms, and seldom by over 0.3. Alloys and other metal-rich compounds of Mo are left out in r²SCAN+U, and one of them might lower the mixture.", "The electrons with a U may settle in several states, and this is the lowest that a search found in this cell."]}, "run_times": {"this_property": ["r²SCAN+U single point with electric field gradients (36 atoms, 60 k-points, spin-polarised): 2.2 min on 16 vCPUs (Intel Xeon).", "r²SCAN+U single point (36 atoms, 60 k-points, spin-polarised): 2.4 min on 16 vCPUs (Intel Xeon).", "Together these used 74 vCPU-minutes."]}}